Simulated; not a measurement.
{"formula": "LiBrO4·3H2O", "space_group": "P6_3mc", "property": "lattice thermal conductivity", "of": {"temperature_K": 600}, "method": {"name": "the phonons' Boltzmann equation with three-phonon, four-phonon and isotope scattering, and wave-like tunnelling between branches, on forces from r²SCAN+rVV10", "program": "The DFT code, phono3py 4.13 and FourPhonon 1.3, with our own scripts for the force constants", "known_error": "In our tests near 300 K, some in PBEsol, crystals that were too anharmonic for this method or had imaginary modes came out at 0.3 to 4 times the measured value."}, "notes": ["An element's sites are numbered in the order in which the structure lists them.", "Wavevectors q are in the reciprocal axes of the conventional cell.", "The remaining notes are on the crystal's structure and ground state.", "The gap in r²SCAN+rVV10 is typically 20 to 30% too narrow, by our tests."], "caution": "Some of these results are doubtful; see the notes after them.", "structure": {"cell": {"a": 7.719, "c": 5.309}, "sites": [["Li", "2a", 0, 0, 0], ["H", "12d", 0.0652, 0.3301, 0.2463], ["Br", "2b", "1/3", "2/3", 0.7861], ["O", "2b", "1/3", "2/3", 0.0908], ["O", "6c", 0.1209, 0.8791, 0.2498], ["O", "6c", 0.4475, 0.5525, 0.6802]], "relaxed_in": "r²SCAN+rVV10", "starting_structure": "a measured one from the Crystallography Open Database"}, "values": {"conductivity_W_per_m_K": null}, "ground_state": {"method": "r²SCAN+rVV10", "program": "dft", "energy_above_hull_meV_per_atom": 93, "magnetic_order": "none"}, "notes_on_the_results": {"notes": ["The conductivity isn't settled, since at 600 K the calculated widths of its phonons are on average 56.7% of their frequencies, counting none as over 100%, and we trust this perturbation theory only up to 8%. Without four-phonon scattering, whose calculated rates are unsure once they are so high, the mean width would be 9.0%. The fitted force constants give no imaginary phonon.", "Much of the heat would pass by tunnelling between modes, which this method overestimates in a crystal of weakly bound layers, chains or molecules. The solution itself came to 2.37 W/(m K), as a mean over directions. That and the figures below may be far off, and count as no values. In our tests, crystals that were too anharmonic mostly came out at 0.4 to 0.9 times their measured conductivities, but CuI at 4 times. The force constants were fitted to the forces in 48 randomly displaced supercells, with Born charges found by perturbation theory with r²SCAN.", "By direction, the solution came to 3.14 W/(m K) in the plane of a and b, and 0.84 along c. The lowest isn't settled, since much of it is tunnelling between modes, which this method overestimates across weakly bound layers or chains. The middle principal value, 3.14, may be too high, since 93% of it is tunnelling between modes, which this method overestimates across weakly bound chains or molecules.", "The heat capacity is 3.41 MJ/(m³ K). In displacements as large as classical thermal motion's, the cubic forces are 28% of the harmonic ones. The strongest bonds set that figure, which says little of a loosely held atom. Over all the modes, most of which carry little heat, the phonons' widths are on average 56.7% of their frequencies, and would be 9.0% without four-phonon scattering. Four-phonon collisions make 53% of the scattering of those that carry the heat.", "Half of the heat is carried by phonons below 53 cm⁻¹, and nine tenths below 159, in a spectrum that reaches 3711 and whose widest gap runs from 1689 to 3621. Half is carried by free paths of over 1.9 nm, in modes that hold 0.69% of the heat capacity. Half is carried by phonons that are faster than 2.1 km/s, and half by those that live longer than 0.93 ps. These medians follow whichever modes still carry the heat, so more scattering can raise them.", "By frequency, in steps of 25 cm⁻¹ from zero, the shares of the heat are 14, 33, 25, 8, 6, 2, 3, 3 and 1%, with 5% above 225. By branch, counted from the lowest at each wavevector, the first 6 carry 23, 23, 25, 4, 3 and 1%, and the other 84 together 22%.", "These are the 8 modes with the largest shares of the heat on this mesh of 175 wavevectors, each with its number of equivalent wavevectors, its frequency, speed and lifetime, and their joint share: branch 3 at q = (1/5, 0, 1/7), ×12, 55 cm⁻¹, 3.8 km/s, 1.00 ps, 8.9%; branch 1 at q = (1/5, 0, 0), ×6, 21 cm⁻¹, 2.1 km/s, 4.8 ps, 7.7%; branch 3 at q = (1/5, 0, 0), ×6, 49 cm⁻¹, 3.8 km/s, 1.2 ps, 6.3%; branch 2 at q = (1/5, 0, 0), ×6, 28 cm⁻¹, 2.7 km/s, 1.9 ps, 5.3%; branch 2 at q = (1/5, 0, 1/7), ×12, 33 cm⁻¹, 2.4 km/s, 1.4 ps, 5.1%; branch 1 at q = (1/5, 0, 1/7), ×12, 32 cm⁻¹, 2.0 km/s, 1.7 ps, 4.3%; branch 2 at q = (0, 0, 1/7), ×2, 18 cm⁻¹, 2.1 km/s, 6.0 ps, 3.2%; branch 1 at q = (0, 0, 1/7), ×2, 18 cm⁻¹, 2.1 km/s, 6.0 ps, 3.2%. The modes nearest Γ also stand for the longer waves that the mesh misses, so their shares, and those of the lowest frequencies, depend on the mesh. The four-phonon rates are sampled at random, so the lifetime and share of a mode that is scattered mostly that way can be far off.", "It would be 24% higher without four-phonon scattering, the same with one isotope of each element, and the same by relaxation times, which treat every collision as resisting the flow. Tunnelling between modes gives 89% of it, or 2.1 W/(m K), which is left out of the shares of the heat above. In grains of 100 nm, whose walls scatter every phonon, it is 2.36 W/(m K), or 100% as much. That includes 2.1 W/(m K) of tunnelling, which was calculated again with the walls' scattering added to the modes' widths. Of the heat in those grains, tunnelling aside, half is carried below 54 cm⁻¹ and nine tenths below 164, and the lowest three branches carry 69%. Tunnelling isn't calculated again for the mean values without four-phonon scattering and with one isotope of each element, but is held at 2.1 W/(m K).", "By the fitted force constants, the lowest optical mode at Γ is 64 cm⁻¹, moving the atoms mostly along c, with 71% of its kinetic energy on O (58% on O2) and 17% on Br; and the lowest mode of the waves that double the cell, at M, is 48 cm⁻¹, moving the atoms mostly along c, with 53% of its kinetic energy on Br and 47% on O (34% on O3 and 12% on O1). A mode can be low because its atoms are heavy, so these shares needn't show which atom is held most loosely.", "At 600 K its phonons are strongly damped. Heat then also shifts their frequencies, which is left out, and can change the value by a third or more. The widths and the four-phonon share may be too high, and the conductivity too low, since the crystal has stiff bonds, with phonons up to 3711 cm⁻¹, and where such bonds swing, as in a molecular ion, this method can overstate four-phonon scattering. Hydrogen's zero-point motion is large, and its effect on the force constants is left out. In our test, r²SCAN gave LiH 1.5 times its measured conductivity, and NaH 3 times a pressed pellet's.", "A separate calculation of its harmonic spectrum, by frozen waves, found no imaginary mode at its own wavevectors.", "The remaining notes are on the crystal's structure and ground state.", "Its volume ends 7% smaller than in the measured structure from which it began. The calculation leaves out thermal and zero-point expansion."]}, "run_times": {"this_property": ["Drawing of randomly displaced supercells: 3 s on 4 vCPUs (AMD EPYC).", "r²SCAN+rVV10 single point, 52 runs: from 4 s (120 atoms, 2 k-points) to 18 s (150 atoms, 2×2×2 k-mesh) on 16 vCPUs (AMD EPYC), summing to 8.1 min.", "r²SCAN DFPT permittivity and Born charges with their ground state (30 atoms, 45 k-points, further k-points of its own for the field's response): 15 s on 16 vCPUs (AMD EPYC).", "phono3py and FourPhonon, phonon Boltzmann transport with three-phonon scattering and randomly sampled four-phonon processes, after a fit of force constants to given forces (30 atoms, 175 three-phonon q-points): 4.1 min on 16 vCPUs (AMD EPYC).", "Together these used 3.3 vCPU-hours."]}}